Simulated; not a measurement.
{"series": "Ions by the loss of OH from MMe(OH)2, in the gas", "what_changes": "the central atom, M", "about": "These values are gathered from the members' own records, and the series may have further members that aren't given here. A pair of members is compared in the methods that have both. The methods disagree on it if two put it in opposite orders, each by more than any stated margin, and it's otherwise too close to tell if one is within that margin. Signs are counted likewise. A percentage is null where the mean size is within the margin. Agreement between methods doesn't show that they're right.", "quantities": [{"quantity": "the threshold at 0 K of dissociative attachment, with the electron on what is lost, in eV", "methods_and_checks": ["A threshold is the least energy that an electron has to bring for the parts at rest, with no barrier or resonance calculated, and a negative one means that the step gives out energy. Single points in PySCF, in a triple-zeta basis with diffuse functions (quadruple zeta for CCSD(T)), on ωB97X-D3(BJ) structures, with a shared spin–orbit shift and, unless the value is vertical, zero-point energy. A member may never have been made. Each ion has the lowest form that any start reached. Other isomers weren't searched for, and may lie lower. Thresholds of attachment aren't checked against measurements."], "members": [{"member": "e⁻ + BMe(OH)2 → BMe(OH) + OH⁻", "ωB97M-V": 4.65, "PBE0-D3(BJ)": 4.55, "r²SCAN-D4": 4.45, "B2GP-PLYP-D3(BJ)": 4.51, "CCSD(T)": 4.54}, {"member": "e⁻ + AlMe(OH)2 → AlMe(OH) + OH⁻", "ωB97M-V": 3.89, "PBE0-D3(BJ)": 3.72, "r²SCAN-D4": 3.72, "B2GP-PLYP-D3(BJ)": 3.78, "CCSD(T)": 3.81}, {"member": "e⁻ + GaMe(OH)2 → GaMe(OH) + OH⁻", "ωB97M-V": 2.74, "PBE0-D3(BJ)": 2.74, "r²SCAN-D4": 2.7, "B2GP-PLYP-D3(BJ)": 2.76, "CCSD(T)": 2.8}, {"member": "e⁻ + InMe(OH)2 → InMe(OH) + OH⁻", "ωB97M-V": 2.04, "PBE0-D3(BJ)": 2.0, "r²SCAN-D4": 1.95, "B2GP-PLYP-D3(BJ)": 1.97, "CCSD(T)": 2.03}, {"member": "e⁻ + SiMe(OH)2 → SiMe(OH) + OH⁻", "ωB97M-V": 2.06, "PBE0-D3(BJ)": 2.38, "r²SCAN-D4": 2.49, "B2GP-PLYP-D3(BJ)": 2.21, "CCSD(T)": 2.12}, {"member": "e⁻ + GeMe(OH)2 → GeMe(OH) + OH⁻", "ωB97M-V": 0.96, "PBE0-D3(BJ)": 1.17, "r²SCAN-D4": 1.23, "B2GP-PLYP-D3(BJ)": 1.02, "CCSD(T)": 0.97}, {"member": "e⁻ + SnMe(OH)2 → SnMe(OH) + OH⁻", "ωB97M-V": 0.7, "PBE0-D3(BJ)": 0.83, "r²SCAN-D4": 0.9, "B2GP-PLYP-D3(BJ)": 0.63, "CCSD(T)": 0.63}], "agreement": {"margin": 0.05, "all methods": {"on_each_member's_sign": {"agree": 7, "disagree": 0}, "on_each_pair's_order": {"agree": 20, "disagree": 0, "too_close_to_tell": 1}}, "PBE0-D3(BJ) against ωB97M-V": {"on_each_member's_sign": {"agree": 7, "disagree": 0}, "on_each_pair's_order": {"agree": 20, "disagree": 0, "too_close_to_tell": 1}, "mean_difference": 0.05, "mean_absolute_difference_as_percent_of_the_mean_size": 5.7, "mean_absolute_difference_in_changes_between_members_as_percent_of_their_mean_size": 12.3}, "r²SCAN-D4 against ωB97M-V": {"on_each_member's_sign": {"agree": 7, "disagree": 0}, "on_each_pair's_order": {"agree": 20, "disagree": 0, "too_close_to_tell": 1}, "mean_difference": 0.0571, "mean_absolute_difference_as_percent_of_the_mean_size": 8.2, "mean_absolute_difference_in_changes_between_members_as_percent_of_their_mean_size": 16.6}, "B2GP-PLYP-D3(BJ) against ωB97M-V": {"on_each_member's_sign": {"agree": 7, "disagree": 0}, "on_each_pair's_order": {"agree": 20, "disagree": 0, "too_close_to_tell": 1}, "mean_difference": -0.0229, "mean_absolute_difference_as_percent_of_the_mean_size": 3.6, "mean_absolute_difference_in_changes_between_members_as_percent_of_their_mean_size": 7.1}, "CCSD(T) against ωB97M-V": {"on_each_member's_sign": {"agree": 7, "disagree": 0}, "on_each_pair's_order": {"agree": 20, "disagree": 0, "too_close_to_tell": 1}, "mean_difference": -0.02, "mean_absolute_difference_as_percent_of_the_mean_size": 2.3, "mean_absolute_difference_in_changes_between_members_as_percent_of_their_mean_size": 4.7}}}, {"quantity": "the threshold at 0 K of dissociative ionisation, in eV", "methods_and_checks": ["A threshold is the least energy that an electron has to bring for the parts at rest, with no barrier or resonance calculated, and a negative one means that the step gives out energy. Single points in PySCF, in a triple-zeta basis with diffuse functions (quadruple zeta for CCSD(T)), on ωB97X-D3(BJ) structures, with a shared spin–orbit shift and, unless the value is vertical, zero-point energy. A member may never have been made. Each ion has the lowest form that any start reached. Other isomers weren't searched for, and may lie lower. The check that follows covers only the members that are marked as within it. On 16 measured thresholds of dissociative ionisation (of halomethanes, three hydrides and three carbonyls), ωB97M-V is off by a mean of 0.25 eV (2.1%), which passes the limit of 3% that was set beforehand, as do its trends."], "members": [{"member": "e⁻ + BMe(OH)2 → BMe(OH)⁺ + OH + 2 e⁻", "ωB97M-V": 12.38, "PBE0-D3(BJ)": 12.39, "r²SCAN-D4": 12.36, "B2GP-PLYP-D3(BJ)": 12.4, "CCSD(T)": 12.53}, {"member": "e⁻ + AlMe(OH)2 → AlMe(OH)⁺ + OH + 2 e⁻", "ωB97M-V": 12.04, "PBE0-D3(BJ)": 11.97, "r²SCAN-D4": 12.07, "B2GP-PLYP-D3(BJ)": 12.07, "CCSD(T)": 12.19}, {"member": "e⁻ + GaMe(OH)2 → GaMe(OH)⁺ + OH + 2 e⁻", "ωB97M-V": 11.14, "PBE0-D3(BJ)": 11.04, "r²SCAN-D4": 11.15, "B2GP-PLYP-D3(BJ)": 11.17, "CCSD(T)": 11.32}, {"member": "e⁻ + InMe(OH)2 → InMe(OH)⁺ + OH + 2 e⁻", "ωB97M-V": 10.4, "PBE0-D3(BJ)": 10.24, "r²SCAN-D4": 10.33, "B2GP-PLYP-D3(BJ)": 10.36, "CCSD(T)": 10.5}, {"member": "e⁻ + SiMe(OH)2 → SiMe(OH)⁺ + OH + 2 e⁻", "ωB97M-V": 11.93, "PBE0-D3(BJ)": 11.97, "r²SCAN-D4": 12.01, "B2GP-PLYP-D3(BJ)": 12.01, "CCSD(T)": 12.14}, {"member": "e⁻ + GeMe(OH)2 → GeMe(OH)⁺ + OH + 2 e⁻", "ωB97M-V": 11.11, "PBE0-D3(BJ)": 11.08, "r²SCAN-D4": 11.14, "B2GP-PLYP-D3(BJ)": 11.16, "CCSD(T)": 11.28}, {"member": "e⁻ + SnMe(OH)2 → SnMe(OH)⁺ + OH + 2 e⁻", "ωB97M-V": 10.64, "PBE0-D3(BJ)": 10.52, "r²SCAN-D4": 10.59, "B2GP-PLYP-D3(BJ)": 10.57, "CCSD(T)": 10.72}], "agreement": {"margin": 0.05, "all methods": {"on_each_member's_sign": {"agree": 7, "disagree": 0}, "on_each_pair's_order": {"agree": 19, "disagree": 0, "too_close_to_tell": 2}}, "PBE0-D3(BJ) against ωB97M-V": {"on_each_member's_sign": {"agree": 7, "disagree": 0}, "on_each_pair's_order": {"agree": 19, "disagree": 0, "too_close_to_tell": 2}, "mean_difference": -0.0614, "mean_absolute_difference_as_percent_of_the_mean_size": 0.7, "mean_absolute_difference_in_changes_between_members_as_percent_of_their_mean_size": 9.7}, "r²SCAN-D4 against ωB97M-V": {"on_each_member's_sign": {"agree": 7, "disagree": 0}, "on_each_pair's_order": {"agree": 20, "disagree": 0, "too_close_to_tell": 1}, "mean_difference": 0.00143, "mean_absolute_difference_as_percent_of_the_mean_size": 0.4, "mean_absolute_difference_in_changes_between_members_as_percent_of_their_mean_size": 6.9}, "B2GP-PLYP-D3(BJ) against ωB97M-V": {"on_each_member's_sign": {"agree": 7, "disagree": 0}, "on_each_pair's_order": {"agree": 20, "disagree": 0, "too_close_to_tell": 1}, "mean_difference": 0.0143, "mean_absolute_difference_as_percent_of_the_mean_size": 0.4, "mean_absolute_difference_in_changes_between_members_as_percent_of_their_mean_size": 6.7}, "CCSD(T) against ωB97M-V": {"on_each_member's_sign": {"agree": 7, "disagree": 0}, "on_each_pair's_order": {"agree": 19, "disagree": 0, "too_close_to_tell": 2}, "mean_difference": 0.149, "mean_absolute_difference_as_percent_of_the_mean_size": 1.3, "mean_absolute_difference_in_changes_between_members_as_percent_of_their_mean_size": 6.0}}}, {"quantity": "the threshold at 0 K of dissociative attachment, with the electron on what remains, in eV", "methods_and_checks": ["A threshold is the least energy that an electron has to bring for the parts at rest, with no barrier or resonance calculated, and a negative one means that the step gives out energy. Single points in PySCF, in a triple-zeta basis with diffuse functions (quadruple zeta for CCSD(T)), on ωB97X-D3(BJ) structures, with a shared spin–orbit shift and, unless the value is vertical, zero-point energy. A member may never have been made. Each ion has the lowest form that any start reached. Other isomers weren't searched for, and may lie lower. Thresholds of attachment aren't checked against measurements."], "members": [{"member": "e⁻ + BMe(OH)2 → BMe(OH)⁻ + OH", "ωB97M-V": 6.16, "PBE0-D3(BJ)": 6.14, "r²SCAN-D4": 6.11, "B2GP-PLYP-D3(BJ)": 6.19, "CCSD(T)": 6.07}, {"member": "e⁻ + AlMe(OH)2 → AlMe(OH)⁻ + OH", "ωB97M-V": 4.49, "PBE0-D3(BJ)": 4.35, "r²SCAN-D4": 4.45, "B2GP-PLYP-D3(BJ)": 4.55, "CCSD(T)": 4.46}, {"member": "e⁻ + GaMe(OH)2 → GaMe(OH)⁻ + OH", "ωB97M-V": 3.09, "PBE0-D3(BJ)": 3.07, "r²SCAN-D4": 3.08, "B2GP-PLYP-D3(BJ)": 3.19, "CCSD(T)": 3.18}, {"member": "e⁻ + InMe(OH)2 → InMe(OH)⁻ + OH", "ωB97M-V": 2.1, "PBE0-D3(BJ)": 2.03, "r²SCAN-D4": 2.03, "B2GP-PLYP-D3(BJ)": 2.07, "CCSD(T)": 2.1}, {"member": "e⁻ + SiMe(OH)2 → SiMe(OH)⁻ + OH", "ωB97M-V": 3.84, "PBE0-D3(BJ)": 3.81, "r²SCAN-D4": 3.87, "B2GP-PLYP-D3(BJ)": 3.95, "CCSD(T)": 3.86}, {"member": "e⁻ + GeMe(OH)2 → GeMe(OH)⁻ + OH", "ωB97M-V": 2.44, "PBE0-D3(BJ)": 2.4, "r²SCAN-D4": 2.42, "B2GP-PLYP-D3(BJ)": 2.5, "CCSD(T)": 2.47}, {"member": "e⁻ + SnMe(OH)2 → SnMe(OH)⁻ + OH", "ωB97M-V": 1.82, "PBE0-D3(BJ)": 1.75, "r²SCAN-D4": 1.8, "B2GP-PLYP-D3(BJ)": 1.8, "CCSD(T)": 1.8}], "agreement": {"margin": 0.05, "all methods": {"on_each_member's_sign": {"agree": 7, "disagree": 0}, "on_each_pair's_order": {"agree": 21, "disagree": 0}}, "PBE0-D3(BJ) against ωB97M-V": {"on_each_member's_sign": {"agree": 7, "disagree": 0}, "on_each_pair's_order": {"agree": 21, "disagree": 0}, "mean_difference": -0.0557, "mean_absolute_difference_as_percent_of_the_mean_size": 1.6, "mean_absolute_difference_in_changes_between_members_as_percent_of_their_mean_size": 2.6}, "r²SCAN-D4 against ωB97M-V": {"on_each_member's_sign": {"agree": 7, "disagree": 0}, "on_each_pair's_order": {"agree": 21, "disagree": 0}, "mean_difference": -0.0257, "mean_absolute_difference_as_percent_of_the_mean_size": 1.0, "mean_absolute_difference_in_changes_between_members_as_percent_of_their_mean_size": 2.1}, "B2GP-PLYP-D3(BJ) against ωB97M-V": {"on_each_member's_sign": {"agree": 7, "disagree": 0}, "on_each_pair's_order": {"agree": 21, "disagree": 0}, "mean_difference": 0.0443, "mean_absolute_difference_as_percent_of_the_mean_size": 1.7, "mean_absolute_difference_in_changes_between_members_as_percent_of_their_mean_size": 3.6}, "CCSD(T) against ωB97M-V": {"on_each_member's_sign": {"agree": 7, "disagree": 0}, "on_each_pair's_order": {"agree": 21, "disagree": 0}, "mean_difference": 0.0, "mean_absolute_difference_as_percent_of_the_mean_size": 1.2, "mean_absolute_difference_in_changes_between_members_as_percent_of_their_mean_size": 3.6}}}]}